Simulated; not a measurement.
{"formula": "Ag3SnTe4", "space_group": "I-42m", "property": "phonon-limited electrical resistivity", "method": {"name": "Harmonic phonons and their coupling to the electrons by linear response in PBEsol, with spin–orbit coupling, and then the Boltzmann equation, whose result our own script scales to the converged plasma energy", "program": "dft", "known_error": "In our tests on 16 heavy metals it gave 0.6 to 1.3 times the measured resistivities, and typically 0.85 times."}, "notes": ["The mesh of phonons stands for a supercell 13 Å wide. The electrons' smearing of 0.4 eV, with which the phonons were calculated, can hide a weak charge-density wave. For the sums over the Fermi surface, the phonons and their coupling were interpolated onto a much denser mesh.", "The resistivity that is given without an axis is the inverse of the conductivity's mean over directions, the mean free path is a mean too, and the plasma energy a root mean square.", "In our tests on 19 superconductors, which were without spin–orbit coupling, λ in PBEsol missed the value inferred from experiment by a factor of 1.4 on average.", "It's in PBEsol since we don't run r²SCAN's linear response with spin–orbit coupling."], "caution": "Some of these results are doubtful; see the notes after them.", "structure": {"cell": {"a": 6.314, "c": 12.888}, "sites": [["Ag", "2a", 0, 0, 0], ["Ag", "4d", 0, 0.5, 0.25], ["Sn", "2b", 0, 0, 0.5], ["Te", "8i", 0.2475, 0.2475, 0.1268]], "relaxed_in": "r²SCAN+rVV10", "starting_structure": "a calculated one from the Alexandria database"}, "values": {"resistivity_300K_microohm_cm": 62, "resistivity_by_axis_300K_microohm_cm": {"a": 61, "c": 64}, "resistivity_rise_300K_percent_per_K": 0.34, "resistivity_77K_microohm_cm": 14, "resistivity_of_8nm_wire_along_best_of_three_axes_300K_microohm_cm": 88, "current_weighted_mean_free_path_300K_nm": 5.9, "drude_lifetime_300K_fs": 12, "electronic_thermal_conductivity_by_wiedemann_franz_300K_W_per_m_K": 12, "plasma_energy_eV": 2.5, "plasma_energy_by_axis_eV": {"a": 2.5, "c": 2.5}, "root_mean_square_fermi_speed_1e6_m_per_s": 0.38, "states_of_both_spins_at_fermi_level_per_eV_per_atom": 0.54, "electron_phonon_coupling_lambda": 0.36, "transport_electron_phonon_coupling": 0.35, "phonon_energy_below_which_half_of_the_transport_coupling_lies_meV": 4.7, "phonon_energy_below_which_half_of_the_resistivity_at_77K_lies_meV": 4.2}, "ground_state": {"method": "r²SCAN+rVV10", "program": "dft", "energy_above_hull_meV_per_atom": 45, "magnetic_order": "none"}, "notes_on_the_results": {"notes": ["The values aren't for the structure given, but for the one to which it relaxes again in PBEsol without dispersion forces or spin–orbit coupling, where its volume is 1.6% smaller.", "In μΩ cm, the resistivity is 1207 times the transport coupling, λ_tr, over the square of the plasma energy in eV, times 0.99 for how fully 300 K excites the phonons, and times 0.95 for the rest: the current favours the states that scatter least, and the bands change within kT of the Fermi level. The rise with temperature and the value at 77 K are by Ziman's formula, which at 77 K lay 10 to 80% above the full Boltzmann equation in our tests.", "The wire is a square one along c, the best of three directions at right angles, whose walls scatter every electron diffusely. Wires in other directions may differ: in our two tests on cubic metals, they gave up to 7% more in NiAl, and about twice as much in ReO₃.", "The mean free path isn't scaled to the converged plasma energy, and its convergence with the mesh for the Fermi surface wasn't checked. With an eighth of the points on the mesh for the Fermi surface, the resistivity comes out within 1%, and the wire's differs by under 1%. The full mesh's density of states is within 3% of the converged one. The phonons' own mesh wasn't refined. The phonons were calculated directly at none of the wavevectors that would double the primitive cell, so an instability there could be missed."]}, "run_times": {"this_property": ["PBEsol single point, 2 runs (8 atoms): 8 s (32 k-points) and 25 s (392 k-points) on 4 vCPUs (Intel Xeon).", "PBEsol relaxation (8 atoms, 147 k-points, 6 steps): 26 s on 4 vCPUs (Intel Xeon).", "PBEsol+SOC DFPT electron–phonon coupling with its ground state, Boltzmann resistivity and Eliashberg equations (8 atoms, 243 k-points, 9-point q-mesh, 4,608-point fine k- and q-mesh): 2.3 h on 60 vCPUs (Intel Xeon).", "Together these used 139 vCPU-hours."]}}